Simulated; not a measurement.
{"material": "amorphous SiO₂/largely crystalline HfO₂ with an oxide layer of 50% Nb and 50% Tl", "family": "dipole layers between amorphous silica and largely crystalline hafnia", "design": {"dopant": "Nb", "codopant": "Tl", "share": 50}, "added_cations_1e14_per_cm2": {"Nb": 3.63, "Tl": 3.63}, "method": "Learned potentials made this structure. NEP89 quenched the two films, and PET-MAD relaxed them, and then, with every mass set to 25 u, melted the middle of the stack at 5000 K, held it at 3200 K for 4.5 ps, cooled it to 1400 K in 9 ps and then to 100 K, and relaxed it. r²SCAN at 500 eV (PAW, Γ point, dipole correction) then relaxed it for up to 12 steps, towards 0.12 eV/Å. Atoms tagged 0 stayed where the potentials put them, and those tagged 2 moved as one body. The undoped stacks' and crystalline oxides' values were calculated beforehand in the DFT code, with the same PAW files. A threshold shift is the vacuum step of a blank, which is the same stack with a layer of HfO₂, less this stack's.", "check_against_measurements": "This method missed its check: for six elements, differences between mean shifts were 0.32 V off, where 0.25 was allowed and predicting no change gives 0.44. That supports a large change's direction, and not its size. The other quantities are unchecked. No measured shift was compared for Nb. No measured shift was compared for Tl.", "limits": "There is no silicon channel, gate metal or fixed charge, and the layer was put at the interface by hand. The potentials have no explicit long-range electrostatics. PET-MAD's energies favour large dipoles more than r²SCAN's do, so it probably exaggerates differences between layers. The slab's free faces can set its gap. The melt's height is fixed by an assumed volume for each oxide, which the added thickness mostly repeats.", "note": "This is one small glass. Its step scatters from glass to glass by 0.6 to 1.2 V, depending on the layer, so only the mean of many is a prediction. A state's shares are as the DFT code divides it among the atoms, and another division would give other shares.", "zero_of_the_shifts": "The blank only adds HfO₂ to HfO₂, which should shift nothing, yet its vacuum step lies 0.26 ± 0.05 V from that of the stack with no layer, for an unknown cause. So the zero of these shifts is unsure by about that much, and those from the blank were mostly more negative than the measured ones.", "threshold_shift_of_all_cells_V": {"mean": -0.577, "standard_error": 0.077, "cells": 125, "mean_from_the_stack_with_no_layer": -0.313}, "r2SCAN": {"vacuum_step_hafnia_less_silica_eV": -1.17, "slab_gap_eV": 1.826, "highest_filled_state_shares": {"O": 0.69, "Si": 0.03, "Hf": 0.0, "Nb": 0.0, "Tl": 0.27}, "lowest_empty_state_shares": {"O": 0.34, "Si": 0.0, "Hf": 0.02, "Nb": 0.62, "Tl": 0.01}, "threshold_shift_V": -0.438, "largest_force_left_eV_per_angstrom": 0.431, "dopants": {"Nb": {"effective_coordination_number": 3.82, "oxygen_bond_angstrom": 1.853, "share_of_its_oxygens_on_Si": 0.14, "share_of_its_oxygens_on_Hf": 0.57}, "Tl": {"effective_coordination_number": 3.51, "oxygen_bond_angstrom": 2.632, "share_of_its_oxygens_on_Si": 0.43, "share_of_its_oxygens_on_Hf": 0.36}}, "Si_O_Si_bridges": 46, "oxygens_on_one_Si": 4, "O_O_bonds": 0}, "structure_from_the_learned_potentials": {"cell_angstrom": [10.5, 10.5, 29.0], "elements": "O O O Si O Si O Si O O O Si Si O Si O Si O O Si O O O Si Si O O O Si Si O Si O Si O Si O Si O Si O O Si O Si O O O O Si O O O O O O O O O O Si O Si O Si O O O O O Si O Hf Hf O Hf O O O O O O Hf O Hf Hf O Hf O Hf O O O O O Hf Hf Hf O O Hf O Hf O O O O Hf Hf O O O Hf O O O Hf O O Hf O O O Hf O O O O O O Hf O Hf O O O Hf O O Hf O O Hf O O O O Nb O O Nb O O Nb Tl O Tl O Tl O O Nb Tl O", "tags": "11101001101000111110100100000011100101010110010010110101001111001000111022211212212212111122111211121212112121212212112221222121211121221212122111111111111111111111", "positions_angstrom": [[2.708, 5.752, 9.859], [2.987, 1.266, 11.751], [4.366, 0.241, 9.688], [3.048, 6.274, 8.348], [6.007, 6.429, 10.101], [3.704, 4.766, 5.882], [3.866, 1.414, 7.393], [3.161, 10.443, 10.78], [0.321, 8.752, 11.875], [5.513, 8.206, 5.268], [5.852, 1.929, 13.687], [8.765, 9.824, 6.2], [5.03, 0.634, 8.21], [2.208, 0.648, 5.444], [1.764, 8.369, 12.481], [6.292, 0.296, 11.577], [5.706, 7.479, 8.883], [8.198, 8.879, 11.345], [8.449, 1.456, 9.717], [8.962, 6.721, 6.392], [4.346, 6.109, 12.065], [8.94, 5.704, 7.671], [10.147, 10.12, 5.356], [2.921, 5.697, 11.453], [7.987, 1.631, 8.187], [7.657, 6.452, 5.421], [0.04, 3.918, 8.828], [5.44, 9.821, 7.318], [5.764, 9.775, 5.711], [8.961, 4.293, 8.468], [3.064, 9.194, 11.855], [6.647, 9.27, 11.072], [0.529, 1.466, 8.77], [3.611, 1.467, 5.792], [2.461, 5.691, 5.279], [5.869, 6.582, 11.742], [8.666, 0.412, 7.39], [8.993, 1.905, 11.15], [1.766, 6.825, 7.526], [0.7, 10.382, 8.881], [6.324, 6.992, 7.465], [8.187, 4.348, 9.846], [3.342, 2.781, 11.231], [6.371, 1.542, 8.26], [6.106, 6.777, 5.86], [9.499, 0.527, 11.886], [8.414, 3.063, 7.538], [5.112, 5.533, 5.456], [1.914, 10.108, 9.883], [1.471, 6.856, 5.917], [6.312, 8.888, 9.515], [9.947, 9.641, 9.58], [4.819, 0.511, 5.116], [2.811, 4.134, 12.013], [8.879, 8.308, 6.796], [5.001, 2.717, 11.292], [3.632, 4.993, 7.503], [3.628, 3.132, 5.47], [1.94, 6.777, 12.154], [10.416, 2.719, 11.075], [9.642, 9.574, 11.167], [5.804, 8.231, 11.978], [1.202, 9.896, 5.862], [1.726, 8.403, 5.383], [6.196, 1.871, 12.074], [1.096, 9.805, 7.467], [4.09, 7.516, 8.546], [7.354, 10.024, 5.384], [7.711, 2.487, 11.979], [2.402, 2.902, 9.886], [0.779, 2.791, 9.653], [10.402, 6.494, 5.65], [4.164, 9.279, 23.45], [9.421, 9.274, 23.462], [5.31, 0.526, 23.884], [3.201, 9.304, 19.741], [1.894, 5.748, 18.323], [0.384, 2.274, 22.066], [1.635, 8.65, 14.07], [5.636, 5.778, 22.065], [5.307, 4.029, 23.88], [4.809, 5.76, 18.255], [4.16, 5.775, 23.45], [8.166, 2.274, 21.879], [5.812, 0.533, 18.502], [1.502, 0.526, 22.348], [7.025, 4.087, 20.187], [0.567, 7.507, 18.618], [1.842, 2.282, 18.275], [8.5, 5.765, 19.779], [0.387, 9.276, 22.067], [8.162, 5.778, 21.879], [1.762, 0.45, 20.118], [9.575, 4.041, 19.966], [1.8, 4.0, 20.228], [1.496, 7.525, 22.344], [5.728, 3.926, 18.613], [3.182, 2.249, 19.753], [7.353, 5.497, 17.971], [2.87, 0.531, 23.823], [0.517, 0.582, 18.439], [0.064, 7.52, 23.878], [3.251, 5.766, 19.768], [5.306, 7.526, 23.881], [6.089, 7.255, 16.311], [7.016, 7.376, 20.098], [8.125, 0.526, 23.841], [5.736, 7.668, 18.514], [4.161, 2.275, 23.452], [4.642, 9.318, 18.225], [2.909, 5.772, 21.861], [8.634, 5.852, 15.345], [1.498, 4.024, 22.345], [2.915, 9.287, 21.862], [4.32, 0.529, 19.987], [5.642, 9.279, 22.071], [8.455, 2.266, 19.722], [4.606, 2.286, 18.206], [2.867, 4.027, 23.818], [9.418, 2.272, 23.462], [0.382, 5.773, 22.062], [9.958, 9.247, 18.281], [8.121, 7.527, 23.836], [6.752, 4.027, 22.361], [0.063, 4.023, 23.88], [5.983, 4.054, 16.073], [2.914, 2.274, 21.862], [9.56, 0.542, 19.967], [2.867, 7.528, 23.813], [1.968, 9.124, 18.084], [8.497, 9.295, 19.747], [9.562, 7.484, 20.052], [9.416, 5.772, 23.461], [0.857, 5.625, 14.294], [8.12, 4.025, 23.835], [8.17, 9.284, 21.88], [0.594, 3.964, 18.544], [0.068, 0.523, 23.882], [1.799, 7.575, 20.225], [6.756, 0.527, 22.365], [4.301, 7.556, 19.974], [5.641, 2.276, 22.072], [6.751, 7.527, 22.362], [8.289, 2.238, 15.252], [0.817, 7.444, 16.441], [9.882, 5.838, 18.11], [7.121, 9.278, 18.295], [1.829, 9.172, 15.96], [0.95, 0.283, 16.299], [7.111, 2.349, 18.193], [0.03, 5.756, 15.833], [9.863, 2.257, 18.195], [4.308, 3.997, 20.044], [6.562, 2.21, 15.464], [0.346, 2.167, 14.567], [7.038, 0.576, 20.177], [5.731, 9.285, 14.59], [3.564, 9.337, 15.792], [3.348, 5.807, 14.731], [6.864, 5.877, 12.74], [6.05, 0.708, 16.364], [6.985, 5.695, 16.169], [9.058, 5.55, 11.671], [0.545, 4.102, 16.448]]}, "structure_after_r2SCAN": {"cell_angstrom": [10.5, 10.5, 29.0], "elements": "O O O Si O Si O Si O O O Si Si O Si O Si O O Si O O O Si Si O O O Si Si O Si O Si O Si O Si O Si O O Si O Si O O O O Si O O O O O O O O O O Si O Si O Si O O O O O Si O Hf Hf O Hf O O O O O O Hf O Hf Hf O Hf O Hf O O O O O Hf Hf Hf O O Hf O Hf O O O O Hf Hf O O O Hf O O O Hf O O Hf O O O Hf O O O O O O Hf O Hf O O O Hf O O Hf O O Hf O O O O Nb O O Nb O O Nb Tl O Tl O Tl O O Nb Tl O", "tags": "11101001101000111110100100000011100101010110010010110101001111001000111022211212212212111122111211121212112121212212112221222121211121221212122111111111111111111111", "positions_angstrom": [[2.738, 5.662, 9.814], [3.02, 1.176, 11.747], [4.399, 0.216, 9.678], [3.048, 6.274, 8.348], [5.953, 6.375, 10.087], [3.704, 4.766, 5.882], [3.866, 1.414, 7.393], [3.189, 10.377, 10.743], [0.36, 8.809, 11.97], [5.513, 8.206, 5.268], [6.058, 1.705, 13.746], [8.765, 9.824, 6.2], [5.03, 0.634, 8.21], [2.208, 0.648, 5.444], [1.824, 8.252, 12.382], [6.374, 0.231, 11.535], [5.7, 7.45, 8.881], [8.246, 8.808, 11.349], [8.46, 1.449, 9.709], [8.962, 6.721, 6.392], [4.242, 6.17, 12.055], [8.94, 5.704, 7.671], [10.147, 10.12, 5.356], [2.864, 5.631, 11.418], [7.987, 1.631, 8.187], [7.657, 6.452, 5.421], [0.04, 3.918, 8.828], [5.44, 9.821, 7.318], [5.764, 9.775, 5.711], [8.961, 4.293, 8.468], [3.1, 9.056, 11.698], [6.698, 9.206, 11.055], [0.481, 1.463, 8.739], [3.611, 1.467, 5.792], [2.461, 5.691, 5.279], [5.792, 6.546, 11.715], [8.666, 0.412, 7.39], [9.017, 1.889, 11.14], [1.766, 6.825, 7.526], [0.688, 10.385, 8.874], [6.324, 6.992, 7.465], [8.196, 4.364, 9.846], [3.384, 2.679, 11.195], [6.371, 1.542, 8.26], [6.106, 6.777, 5.86], [9.503, 0.505, 11.862], [8.414, 3.063, 7.538], [5.112, 5.533, 5.456], [1.914, 10.159, 9.848], [1.471, 6.856, 5.917], [6.348, 8.831, 9.507], [9.975, 9.598, 9.594], [4.819, 0.511, 5.116], [2.899, 4.052, 11.939], [8.879, 8.308, 6.796], [5.043, 2.615, 11.38], [3.632, 4.993, 7.503], [3.628, 3.132, 5.47], [1.764, 6.691, 11.928], [10.442, 2.699, 11.062], [9.676, 9.544, 11.185], [5.837, 8.185, 11.966], [1.202, 9.896, 5.862], [1.726, 8.403, 5.383], [6.272, 1.767, 12.117], [1.096, 9.805, 7.467], [4.09, 7.516, 8.546], [7.354, 10.024, 5.384], [7.74, 2.472, 11.964], [2.416, 2.798, 9.862], [0.785, 2.771, 9.63], [10.402, 6.494, 5.65], [5.14, 8.664, 23.224], [10.397, 8.659, 23.236], [6.287, -0.089, 23.658], [4.145, 8.691, 19.514], [2.84, 5.147, 18.096], [1.361, 1.659, 21.84], [1.934, 8.418, 13.979], [6.612, 5.163, 21.839], [6.283, 3.414, 23.654], [5.747, 5.162, 18.08], [5.136, 5.16, 23.224], [9.143, 1.659, 21.653], [6.73, -0.099, 18.289], [2.478, -0.089, 22.122], [7.993, 3.452, 19.95], [1.513, 6.911, 18.406], [2.775, 1.693, 18.067], [9.477, 5.165, 19.571], [1.364, 8.661, 21.841], [9.138, 5.162, 21.653], [2.726, -0.149, 19.908], [10.533, 3.431, 19.735], [2.758, 3.406, 19.995], [2.473, 6.91, 22.118], [6.663, 3.329, 18.401], [4.127, 1.65, 19.525], [8.299, 4.95, 17.798], [3.847, -0.084, 23.597], [1.46, -0.003, 18.24], [1.04, 6.905, 23.652], [4.197, 5.16, 19.543], [6.282, 6.911, 23.655], [7.029, 6.676, 16.151], [7.99, 6.781, 19.899], [9.101, -0.089, 23.615], [6.681, 7.057, 18.333], [5.137, 1.66, 23.226], [5.563, 8.687, 17.991], [3.886, 5.157, 21.635], [9.551, 5.231, 15.134], [2.474, 3.409, 22.119], [3.892, 8.672, 21.636], [5.269, -0.076, 19.755], [6.618, 8.664, 21.845], [9.383, 1.667, 19.467], [5.531, 1.695, 17.963], [3.843, 3.412, 23.592], [10.395, 1.656, 23.236], [1.358, 5.158, 21.836], [10.888, 8.65, 18.066], [9.098, 6.912, 23.61], [7.728, 3.412, 22.135], [1.04, 3.408, 23.654], [6.86, 3.516, 16.023], [3.89, 1.659, 21.636], [10.501, -0.045, 19.749], [3.844, 6.913, 23.587], [2.897, 8.538, 17.877], [9.447, 8.694, 19.525], [10.532, 6.886, 19.847], [10.392, 5.157, 23.235], [1.891, 5.182, 14.121], [9.097, 3.41, 23.609], [9.147, 8.669, 21.654], [1.534, 3.368, 18.302], [1.044, -0.092, 23.656], [2.768, 6.961, 19.999], [7.732, -0.088, 22.139], [5.263, 6.958, 19.786], [6.617, 1.661, 21.846], [7.727, 6.912, 22.136], [8.787, 1.591, 14.818], [1.71, 6.88, 16.261], [10.831, 5.24, 17.896], [8.055, 8.675, 18.088], [2.647, 8.608, 15.754], [1.89, -0.221, 16.172], [8.024, 1.722, 17.909], [0.989, 5.188, 15.6], [10.782, 1.661, 17.945], [5.263, 3.381, 19.838], [7.154, 1.63, 15.375], [0.964, 1.424, 14.464], [7.992, -0.019, 19.947], [6.807, 8.598, 14.491], [4.345, 8.582, 15.352], [4.531, 4.692, 14.278], [6.709, 5.759, 12.735], [6.798, 0.029, 16.172], [7.92, 5.119, 16.009], [9.034, 5.501, 11.685], [1.471, 3.516, 16.196]]}, "run_times": ["melt and quench of 2 cells with the learned potential PET-MAD, 64 runs (164 atoms): 2,164 to 11,485 s each on 4 vCPUs (AMD EPYC, Intel Xeon).", "r²SCAN relaxation, 126 runs (164 atoms): 118 to 1,470 s each on 16 vCPUs (AMD EPYC, Intel Xeon).", "HSE06 single point, 4 runs (164 atoms): 446 to 1,003 s each on 16 vCPUs (AMD EPYC, Intel Xeon)."]}